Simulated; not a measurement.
{"property": "XPS core-level shifts at a defect", "host": "Hf₀.₅Zr₀.₅O₂ in hafnia's polar orthorhombic form, with Hf and Zr in alternate (001) planes", "formula": "HfZrO4", "space_group": "Pc", "defect": "Si on a site of Hf next to an interstitial H", "symbol": "Si_Hf–H_i(-1)", "charge": -1, "series": ["Core-level shifts of Si in Hf₀.₅Zr₀.₅O₂ in hafnia's polar orthorhombic form, with Hf and Zr in alternate (001) planes", "Core-level shifts of the host's atoms around a guest on a site of Hf next to an interstitial H in Hf₀.₅Zr₀.₅O₂ in hafnia's polar orthorhombic form, with Hf and Zr in alternate (001) planes"], "method": "Every value is calculated by DFT, and not measured, in the plane-wave PAW program VASP 6.6.1. The cell has 144 sites, on a lattice from r²SCAN in our DFT code, with one mean-value k-point, a cutoff of 410 eV and the PAW files H, Hf_sv_GW, O, Si_GW and Zr_sv. The start is the lowest state of this charge in an earlier search of many sites, shapes and spins, in r²SCAN and HSE06. Its relaxation is in the meta-GGA r²SCAN, as a closed shell. That state's bonds, charges and core levels are used to choose at most three atoms, within 5.5 Å of the defect. On that structure, r²SCAN, the screened hybrid HSE06 and the GGA PBEsol give each one's binding energy as the difference of two total energies (ΔSCF), without and with a whole core hole. Its electron leaves the cell, the valence electrons relax, and the atoms and the other core electrons are held. The hole has no spin, and there is no spin–orbit coupling. Such an energy holds a constant of the PAW file, so only its shift is given, from a reference in the same supercell. Our own code aligns each cell with the perfect one by its far atoms' core levels, and takes out the potential of a charged defect's images, as Kumagai and Oba's point charges (Phys. Rev. B 89, 195205) in the crystal's calculated static permittivity. Bader charges are from critic2, with the smooth valence density summed in the whole density's basins, so they can differ from all-electron ones. The warm-ups start from neutral atoms' density, which in a charged cell draws a harmless warning from VASP's mixer (BRMIX).", "definitions": "A positive shift is to a higher binding energy. It's that between two peaks of one sample, with one Fermi level, in the limit of few defects. A defect that moves the Fermi level also moves all the peaks together, which isn't counted. A charged defect's own potential is counted, with no screening by free carriers or by a nearby defect of the other sign. The initial-state part is from the Kohn–Sham core level in the ground state, and the screening part is the rest, which is negative where the electrons screen the hole better than at the reference. The final state is the one that an SCF with a closed shell reached, and there are no satellites, widths or intensities. Few atoms lie beside a dilute defect, so a shift doesn't show that its peak could be seen. A small v is a vacancy.", "lab_check": "This method missed its lab check, whose mark was a mean miss of 25%. On 36 shifts of a host's atom with one or two known bonds changed, r²SCAN's mean miss was 0.63 eV, or 56% of the measured shifts' mean size (59% in HSE06 and 52% in PBEsol). Of the 34 that were measured at 0.3 eV or more, it gave 33 the right sign and 1 almost no shift, but it gave the smaller shift of Si–H in silicon the wrong sign. All are lines of O, C, Si, Ge or As, so no metal's line was checked, and none was measured at a lone defect in a bulk crystal. They are of the same bond at a surface, at an interface or in a film, where its strain, screening and charge differ. Our shift was too large in 13 of the 14 where our defect was charged (mostly O–H), and too small in 15 of the 22 where it was neutral. On 6 shifts between two forms of a guest, mostly in heavily doped or implanted samples, r²SCAN's mean miss was 2.55 eV (89%), with every sign right. Most of that miss is from two shifts in SiO₂ between forms of opposite charge, which it made about 2.5 times too large.", "known_error": "In our tests in r²SCAN, a cell about twice as large moved 35 shifts at 16 charged defects by a mean 0.02 eV (1.5% of their mean size) and at most 0.08, and 12 shifts at 6 neutral ones by a mean 0.04 eV (6%) and at most 0.15, at a deep defect in silicon. A cutoff of 600 eV with harder PAW files for the light elements moved 20 shifts by a mean 0.01 eV (0.7%). Like atoms' core levels in the perfect cells differ by up to 0.04 eV, and mostly by under 0.01, so a shift of under 0.1 eV means little. Searching 61 defects again, with three times the random moves, found a lower state at 7 of their 183 stable charges (4%).", "notes": ["H has no core level.", "In our tests on a few gas molecules, the frozen core of this PAW file for Si made Si 2p shifts about 10% larger than all-electron ΔSCF's in PySCF with bonds to F or Cl, and about 20% with bonds to O."], "lines": [{"line": "Si 2p", "atom": "Si2", "which": "the defect's own Si", "neighbours_in_r²SCAN": "1 H at 1.40 Å and 3 O at 1.64 to 1.66 Å", "Bader_charge_in_r²SCAN_e": 3.02, "against": "the line of Si_Hf(0) in the same crystal", "shift_eV": {"r²SCAN": -1.59, "HSE06": -1.64, "PBEsol": -1.5}, "agreement_between_methods": "The three methods agree on the sign. They span 0.14 eV, or 9% of their mean size.", "parts_in_r²SCAN_eV": {"initial_state": -1.56, "screening": -0.03}, "alignment_and_images_included_in_r²SCAN_eV": -0.13, "reference_sites_in_r²SCAN": [{"neighbours": "4 O at 1.62 to 1.71 Å and 1 Zr at 2.93 Å", "Bader_charge_e": 3.17}]}, {"line": "O 1s", "atom": "O4", "which": "the O whose bonds the defect changes most, or one of several such, which is on or near a site of its own, 1.7 Å from the nearest part of the defect", "neighbours_in_r²SCAN": "1 Si at 1.66 Å and 2 Zr at 2.10 to 2.28 Å", "Bader_charge_in_r²SCAN_e": -1.51, "against": "the line of O on the same kind of site in the perfect crystal", "shift_eV": {"r²SCAN": 0.99, "HSE06": 1.0, "PBEsol": 0.9}, "shift_from_the_mean_line_of_all_its_sites_eV": {"r²SCAN": 0.77, "HSE06": 0.76, "PBEsol": 0.68}, "agreement_between_methods": "The three methods agree on the sign. They span 0.10 eV, or 10% of their mean size.", "parts_in_r²SCAN_eV": {"initial_state": 0.51, "screening": 0.48}, "alignment_and_images_included_in_r²SCAN_eV": -0.18, "reference_sites_in_r²SCAN": [{"share": 0.25, "neighbours": "2 Hf at 2.12 to 2.24 Å and 2 Zr at 2.15 to 2.26 Å", "Bader_charge_e": -1.34, "shift_from_the_mean_eV": 0.21}, {"share": 0.25, "neighbours": "2 Hf at 2.13 to 2.25 Å and 2 Zr at 2.13 to 2.26 Å", "Bader_charge_e": -1.34, "shift_from_the_mean_eV": 0.23}, {"share": 0.25, "neighbours": "2 Hf at 2.04 to 2.13 Å and 1 Zr at 2.17 Å", "Bader_charge_e": -1.32, "shift_from_the_mean_eV": -0.22}, {"is_this_atom's": true, "share": 0.25, "neighbours": "2 Zr at 2.04 to 2.16 Å and 1 Hf at 2.13 Å", "Bader_charge_e": -1.32, "shift_from_the_mean_eV": -0.22}]}, {"line": "O 1s", "atom": "O8", "which": "of the O at and around the defect, the one with the largest initial-state shift, which is on or near a site of its own, 2.2 Å from the nearest part of the defect", "neighbours_in_r²SCAN": "1 Hf at 2.07 Å and 2 Zr at 2.07 to 2.15 Å", "Bader_charge_in_r²SCAN_e": -1.3, "against": "the line of O on the same kind of site in the perfect crystal", "shift_eV": {"r²SCAN": -0.89, "HSE06": -0.93, "PBEsol": -0.85}, "shift_from_the_mean_line_of_all_its_sites_eV": {"r²SCAN": -0.67, "HSE06": -0.69, "PBEsol": -0.62}, "agreement_between_methods": "The three methods agree on the sign. They span 0.08 eV, or 9% of their mean size.", "parts_in_r²SCAN_eV": {"initial_state": -0.8, "screening": -0.09}, "alignment_and_images_included_in_r²SCAN_eV": -0.18, "reference_sites_in_r²SCAN": [{"share": 0.25, "neighbours": "2 Hf at 2.12 to 2.24 Å and 2 Zr at 2.15 to 2.26 Å", "Bader_charge_e": -1.34, "shift_from_the_mean_eV": 0.21}, {"is_this_atom's": true, "share": 0.25, "neighbours": "2 Hf at 2.13 to 2.25 Å and 2 Zr at 2.13 to 2.26 Å", "Bader_charge_e": -1.34, "shift_from_the_mean_eV": 0.23}, {"share": 0.25, "neighbours": "2 Hf at 2.04 to 2.13 Å and 1 Zr at 2.17 Å", "Bader_charge_e": -1.32, "shift_from_the_mean_eV": -0.22}, {"share": 0.25, "neighbours": "2 Zr at 2.04 to 2.16 Å and 1 Hf at 2.13 Å", "Bader_charge_e": -1.32, "shift_from_the_mean_eV": -0.22}]}], "structure_in_r²SCAN": {"shape": "One H lies between the sites, with 1 Si at 1.40 Å and 5 O at 2.08 to 2.49 Å. One Si lies 0.76 Å from a 7-fold site of Hf, with 1 H at 1.40 Å and 3 O at 1.64 to 1.66 Å. Those two atoms are 1.40 Å apart.", "largest_force_eV_per_Å": 0.03, "triplet_above_the_closed_shell_at_this_structure_and_k_point_eV": 4.31, "nearest_and_most_shifted_atoms": {"columns": "atom, x, y and z (Å from the defect's middle), Bader charge (e), and initial-state shift (eV; Hf 4f, O 1s, Si 2p and Zr 3d) from its own site in the perfect crystal, or for one of the defect's own atoms from its reference", "rows": ["H1 -0.207 -0.650 -0.159 -0.61 –", "Si2 0.207 0.650 0.159 +3.02 -1.56", "O3 -0.832 1.734 -0.506 -1.51 +0.41", "O4 0.466 0.991 1.759 -1.51 +0.51", "O5 1.664 0.976 -0.575 -1.51 +0.56", "O6 -1.823 -1.264 -1.324 -1.27 -0.68", "O7 -1.592 -1.110 1.432 -1.28 -0.77", "O8 1.269 -1.684 -1.350 -1.30 -0.80", "O9 1.296 -1.511 1.438 -1.29 -0.58", "Zr10 -0.367 -2.388 -2.395 +2.68 -0.28", "O11 -0.915 -3.453 -0.608 -1.32 -0.23", "Hf12 -2.684 -2.397 0.108 +2.65 -0.42", "O13 -2.172 1.684 1.931 -1.32 -0.16", "Hf14 2.659 2.711 0.100 +2.65 +0.01", "Zr15 -0.378 -2.361 2.564 +2.66 -0.26", "Zr16 -0.408 2.686 2.650 +2.67 +0.07"]}, "references": {"Si_Hf(0)": "One Si lies between the sites, with 4 O at 1.62 to 1.71 Å and 1 Zr at 2.93 Å. A 7-fold site of Hf is empty, 1.30 Å from the Si."}, "primitive_cell_Å": ["0.0000 5.0511 0.0000", "-0.0077 0.0000 5.0781", "5.2654 0.0000 -0.0080"], "supercell_matrix": [[-2, 1, -1], [1, -2, -1], [-1, -2, 1]], "nearest_image_Å": 12.5}, "run_times": ["r²SCAN relaxation in VASP, with core levels and a triplet's single point, 2 runs (144 to 145 atoms): 950 to 1,143 s each on 16 vCPUs (AMD EPYC).", "r²SCAN relaxation of the perfect cell in VASP, with core levels (144 atoms): 748 s on 16 vCPUs (AMD EPYC).", "r²SCAN single point in VASP, and its Bader charges in critic2, 3 runs (144 to 145 atoms): 155 to 286 s each on 16 vCPUs (AMD EPYC, Intel Xeon).", "r²SCAN single points without a core hole and with each, in VASP, from a semilocal warm-up, 3 runs (144 to 145 atoms): 381 to 1,071 s each on 16 vCPUs (AMD EPYC, Intel Xeon).", "HSE06 single point without a core hole, in VASP, from a semilocal warm-up, 3 runs (144 to 145 atoms): 1,209 to 1,817 s each on 16 vCPUs (AMD EPYC, Intel Xeon).", "HSE06 single point with a core hole, in VASP, from a semilocal warm-up, 8 runs (144 to 145 atoms): 953 to 1,817 s each on 16 vCPUs (AMD EPYC, Intel Xeon).", "PBEsol single points without a core hole and with each, in VASP, from a semilocal warm-up, 3 runs (144 to 145 atoms): 263 to 459 s each on 16 vCPUs (AMD EPYC).", "PBEsol single point without a core hole, in VASP, from a semilocal warm-up (144 atoms): 122 s on 16 vCPUs (AMD EPYC)."]}